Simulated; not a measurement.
{"conductor": "W (bcc)", "boundary": "Σ85 (13 1 0)[001] symmetric tilt boundary", "disorientation_deg": 8.8, "series": ["The resistance of grain boundaries in W (bcc): symmetric tilt about [001]", "The resistance of the Σ85 (13 1 0)[001] symmetric tilt boundary in cubic conductors"], "method": "Landauer transmission at zero bias between two semi-infinite perfect crystals, from plane-wave PAW DFT in our DFT code, in r²SCAN, PBEsol, LAK (the meta-GGA of Lebeda, Aschebrock and Kümmel) and PBEsol+SOC (with spin–orbit coupling), all on one structure. The junction's potential comes from a slab of 246 atoms, with about 15 Å or more of each crystal, k-points that span 38 Å or more, a Gaussian smearing of 0.1 eV and no search for lower electronic states. Each crystal's potential comes from a bulk run of its own. The plane waves fade out smoothly around 330 eV in r²SCAN, 330 eV in PBEsol, 570 eV in LAK and 330 eV in PBEsol+SOC. The conductance per area, G, is averaged over the electrons' energies at 300 K, with the atoms at rest, and is summed over 736 inequivalent k-points in r²SCAN, which the program refined. With G₁ and G₂ the perfect crystals' ballistic conductances, the specific resistance is 1/G − (1/G₁ + 1/G₂)/2, a formula that takes the arriving electrons' directions to be randomised. 1 fΩ m² is 10⁻¹⁵ Ω m². In r²SCAN, PBEsol, LAK and PBEsol+SOC we left out the program's second self-consistent run, at 300 K and on refined k-points.", "structure_found_by": "The clean boundary is flat, ordered and at 0 K. 6,070 trials on interatomic potentials, ranked by the learned potential PET-MAD, proposed its forms. r²SCAN relaxed the best in a periodic bicrystal, whose boundaries are about 17 Å apart, and this is the lowest that ended soundly, or the simplest that ties with it. It was then set between two perfect crystals at r²SCAN's lattice, which were held at the offset of that bicrystal's grains, and r²SCAN relaxed the 30 Å between them again, in a slab with about 7 Å or more of each.", "tests": "On 15 ordered grain boundaries in 11 conductors, 25 Å of each crystal in the slab changed the resistance by at most 0.5%. Relaxing a region about 10 Å thicker around each of those boundaries changed its resistance by at most 2%. As a second code, SIESTA with TBtrans repeated 200 of our smaller ordered boundaries in PBEsol, on the same structures and by the same formula. Of those, 95 had a guest, and 183 were drawn at random. It gave no result on 2 more. Our DFT code's whole resistance differed from SIESTA's by a median 1.3%, and by at most 20%.", "lab_check": "This method missed its lab check. As a share of what measured polycrystals show for each boundary crossed, which is itself uncertain by up to twofold, the median resistance of clean coincidence boundaries was about 90% in Al, 20% in Cu and 20% in Ni. Against less certain measurements it was about 50% in Au and 80% in Mo. Aluminium's coherent twin resisted 9 times as much as in its one measurement, in each of two programs. Earlier studies by this method missed too, as real boundaries in bulk metals resisted more than the calculated ones.", "doubts": ["Some of these results are doubtful; see the notes after them."], "results": {"r²SCAN": {"specific_resistance_fOhm_m2": 0.399, "conductance_per_fOhm_m2": 0.6529, "perfect_crystal's_ballistic_conductance_per_fOhm_m2": 0.883, "percent_of_channels_reflected": 26.0, "program's_estimate_of_the_k_sum's_error_in_the_conductance_percent": 0.8}, "PBEsol": {"specific_resistance_fOhm_m2": 0.372, "conductance_per_fOhm_m2": 0.7082, "perfect_crystal's_ballistic_conductance_per_fOhm_m2": 0.962, "percent_of_channels_reflected": 26.4, "program's_estimate_of_the_k_sum's_error_in_the_conductance_percent": 0.8}, "LAK": {"specific_resistance_fOhm_m2": 0.459, "conductance_per_fOhm_m2": 0.5758, "perfect_crystal's_ballistic_conductance_per_fOhm_m2": 0.783, "percent_of_channels_reflected": 26.4, "program's_estimate_of_the_k_sum's_error_in_the_conductance_percent": 0.8}, "PBEsol+SOC": {"specific_resistance_fOhm_m2": 0.482, "conductance_per_fOhm_m2": 0.5853, "perfect_crystal's_ballistic_conductance_per_fOhm_m2": 0.815, "percent_of_channels_reflected": 28.2, "program's_estimate_of_the_k_sum's_error_in_the_conductance_percent": 0.8}}, "range_across_methods_as_percent_of_their_mean": 25.6, "resistivity_that_one_such_boundary_across_a_line_every_10_nm_would_add_uOhm_cm": {"r²SCAN": 3.99, "PBEsol": 3.72, "LAK": 4.59, "PBEsol+SOC": 4.82}, "copper_calculated_likewise": {"boundary": "Σ5 (210)[001] symmetric tilt boundary", "specific_resistance_fOhm_m2": {"r²SCAN": 0.142, "PBEsol": 0.14, "LAK": 0.146}, "this_boundary's_over_that": {"r²SCAN": 2.8, "PBEsol": 2.7, "LAK": 3.1}}, "the_boundary": {"about": "In r²SCAN, for the clean boundary in the periodic bicrystal. A bond joins atoms within 3.83 Å. An atom is disturbed if its neighbours lie, as a root mean square, over a tenth of the shortest bond from their places in either grain.", "lattice_constants_A": [3.169, 3.169, 3.169], "energy_J_m2": 1.662, "excess_volume_A3_per_A2": 0.15, "repeat's_area_A2": 65.5, "the_boundary's_plane_is": "a mirror", "disturbed_atoms_per_nm2": 9.2, "net_bonds_missing_per_nm2": 4.6, "shortest_distances_A": {"bicrystal": {"W–W": 2.59}, "bulk": {"W–W": 2.74}}}, "its_electrons": {"method": "r²SCAN", "percent_reflected_at_0.15_eV_below_the_Fermi_level_at_it_and_0.15_eV_above": [27, 26, 27], "least_and_most_Bader_charge_e": {"between_the_crystals": {"W": [-0.07, 0.13]}, "in_the_lower_crystal": {"W": 0.0}}}, "structure": {"repeat_in_the_plane_A": [[3.169, 0.0, 0.0], [-1.5845, 20.6593, 0.0]], "lower_crystal": {"fills_the_heights_below_A": 2.504, "vectors_A": [[3.169, 0.0, 0.0], [1.5845, 20.6593, 0.0], [0.0, -3.1597, 0.243]], "atoms_A": [["W", -0.792, 10.33, 8.702]]}, "atoms_between_A": [["W", 2.377, 6.684, 2.632], ["W", 2.377, 3.534, 2.876], ["W", 2.377, 0.381, 3.11], ["W", 0.792, 17.879, 3.339], ["W", 0.792, 14.707, 3.579], ["W", 0.792, 11.535, 3.834], ["W", 0.792, 8.377, 4.096], ["W", 0.792, 5.231, 4.349], ["W", 0.792, 2.085, 4.579], ["W", -0.792, 19.586, 4.801], ["W", -0.792, 16.411, 5.024], ["W", -0.792, 13.229, 5.273], ["W", 2.377, 10.062, 5.549], ["W", 2.377, 6.921, 5.82], ["W", 2.377, 3.79, 6.063], ["W", 2.377, 0.645, 6.275], ["W", 0.792, 18.135, 6.476], ["W", 0.792, 14.946, 6.702], ["W", 0.792, 11.76, 6.978], ["W", 0.792, 8.605, 7.28], ["W", 0.792, 5.477, 7.551], ["W", 0.792, 2.348, 7.766], ["W", -0.792, 19.852, 7.947], ["W", -0.792, 16.663, 8.138], ["W", -0.792, 13.462, 8.389], ["W", -0.792, 10.286, 8.719], ["W", 2.377, 7.155, 9.034], ["W", 2.377, 4.044, 9.276], ["W", 2.377, 0.91, 9.446], ["W", 0.792, 18.395, 9.599], ["W", 0.792, 15.188, 9.798], ["W", 0.792, 11.981, 10.105], ["W", 0.792, 8.826, 10.483], ["W", 0.792, 5.723, 10.792], ["W", 0.792, 2.611, 10.974], ["W", -0.792, 20.114, 11.093], ["W", -0.792, 16.919, 11.23], ["W", -0.792, 13.698, 11.462], ["W", -0.792, 10.501, 11.89], ["W", 2.377, 7.388, 12.288], ["W", 2.377, 4.306, 12.53], ["W", 2.377, 1.16, 12.628], ["W", 0.792, 18.645, 12.713], ["W", 0.792, 15.436, 12.853], ["W", 0.792, 12.202, 13.178], ["W", 0.792, 9.036, 13.719], ["W", 0.792, 6.004, 14.113], ["W", 0.792, 2.85, 14.194], ["W", -0.792, 20.337, 14.245], ["W", -0.792, 17.162, 14.303], ["W", -0.792, 13.949, 14.463], ["W", -0.792, 10.672, 15.053], ["W", 2.377, 7.712, 15.721], ["W", 2.377, 4.524, 15.785], ["W", 2.377, 1.336, 15.813], ["W", 0.792, 18.825, 15.835], ["W", 0.792, 15.673, 15.875], ["W", 0.792, 12.427, 16.111], ["W", -0.792, 14.173, 17.404], ["W", 0.792, 6.181, 17.404], ["W", 0.792, 2.96, 17.404], ["W", -0.792, 20.435, 17.404], ["W", -0.792, 17.284, 17.404], ["W", 0.792, 9.471, 17.404], ["W", 0.792, 12.427, 18.697], ["W", 0.792, 15.673, 18.933], ["W", 0.792, 18.825, 18.973], ["W", 2.377, 1.336, 18.996], ["W", 2.377, 4.524, 19.024], ["W", 2.377, 7.712, 19.088], ["W", -0.792, 10.672, 19.755], ["W", -0.792, 13.949, 20.345], ["W", -0.792, 17.162, 20.505], ["W", -0.792, 20.337, 20.563], ["W", 0.792, 2.85, 20.614], ["W", 0.792, 6.004, 20.696], ["W", 0.792, 9.036, 21.09], ["W", 0.792, 12.202, 21.631], ["W", 0.792, 15.436, 21.955], ["W", 0.792, 18.645, 22.096], ["W", 2.377, 1.16, 22.18], ["W", 2.377, 4.306, 22.278], ["W", 2.377, 7.388, 22.521], ["W", -0.792, 10.501, 22.919], ["W", -0.792, 13.698, 23.346], ["W", -0.792, 16.919, 23.578], ["W", -0.792, 20.114, 23.715], ["W", 0.792, 2.611, 23.835], ["W", 0.792, 5.723, 24.016], ["W", 0.792, 8.826, 24.326], ["W", 0.792, 11.981, 24.703], ["W", 0.792, 15.188, 25.01], ["W", 0.792, 18.395, 25.209], ["W", 2.377, 0.91, 25.362], ["W", 2.377, 4.044, 25.532], ["W", 2.377, 7.155, 25.774], ["W", -0.792, 10.286, 26.089], ["W", -0.792, 13.462, 26.419], ["W", -0.792, 16.663, 26.67], ["W", -0.792, 19.852, 26.861], ["W", 0.792, 2.348, 27.043], ["W", 0.792, 5.477, 27.257], ["W", 0.792, 8.605, 27.528], ["W", 0.792, 11.76, 27.83], ["W", 0.792, 14.946, 28.106], ["W", 0.792, 18.135, 28.332], ["W", 2.377, 0.645, 28.534], ["W", 2.377, 3.79, 28.745], ["W", 2.377, 6.921, 28.988], ["W", 2.377, 10.062, 29.26], ["W", -0.792, 13.229, 29.535], ["W", -0.792, 16.411, 29.784], ["W", -0.792, 19.586, 30.007], ["W", 0.792, 2.085, 30.229], ["W", 0.792, 5.231, 30.459], ["W", 0.792, 8.377, 30.712], ["W", 0.792, 11.535, 30.974], ["W", 0.792, 14.707, 31.229], ["W", 0.792, 17.879, 31.469], ["W", 2.377, 0.381, 31.699], ["W", 2.377, 3.534, 31.933], ["W", 2.377, 6.684, 32.176]], "upper_crystal": {"fills_the_heights_above_A": 32.304, "vectors_A": [[-3.169, 0.0, 0.0], [-1.5845, -20.6593, 0.0], [0.0, 3.1597, 0.243]], "atoms_A": [["W", -0.792, 10.33, 26.106]]}}, "notes_on_the_results": {"doubts": ["In the transmission's longer slab r²SCAN leaves a force of 0.13 eV/Å on a relaxed atom."]}, "run_times": ["r²SCAN relaxation between two leads, in our DFT code (180 atoms): 562 s on 32 vCPUs (AMD EPYC 9755).", "r²SCAN transmission in our DFT code (246 atoms): 8,215 s on 32 vCPUs (AMD EPYC 9755).", "PBEsol transmission in our DFT code (246 atoms): 11,541 s on 32 vCPUs (Intel Xeon).", "LAK transmission in our DFT code, in which at least one calculation stopped for want of memory: 1,235 s on 32 vCPUs (AMD EPYC 9755).", "LAK transmission in our DFT code (246 atoms): 716 s on one H100.", "PBEsol+SOC transmission in our DFT code (246 atoms): 2,588 s on one H100."]}